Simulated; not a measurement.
{"guest": "Si", "face": "Ti(0001)", "about": "Si in place of Ti, from the face inwards. That bears on whether it gathers at the face of a growing film of Ti, or is buried in it.", "method": "Plane-wave PAW DFT in VASP 6.6.1, with its usual datasets at 450 eV. rev-vdW-DF2 made the structures, from the proposals of the learned potential PET-MAD. RPBE, BEEF-vdW and r²SCAN+rVV10 are single points on those, with all lengths scaled to each one's own lattice. The face is an ideal one, in a small cell with no other defect, and energies are electronic unless they say otherwise. The slab is Ti42, 11.5 Å thick with its lowest 14 atoms held, in a cell of 0.51 nm² by 25 Å. Its k-mesh is 3×3 for structures and 5×5 for energies, which are extrapolated from a Gaussian smearing of 0.2 eV, and have a dipole correction. The slab's runs have no spin, and each state was tested for a magnet from one start in rev-vdW-DF2. Against rev-vdW-DF2's, lengths are +1.8% in RPBE, +0.7% in BEEF-vdW, +0.6% in r²SCAN+rVV10. The guest is counted from solid Si, and the atom that it replaces from solid Ti.", "search": "One Ti atom was replaced in each of 3 of its planes. At each site, PET-MAD relaxed 32 starts up to 1.5 Å off the site, and DFT the lowest one or two that stayed within 2.4 Å of it and left the other atoms on theirs. Any structure in which whole planes of the film had slid was set aside, even if lower, since these values are for the unfaulted film. The guest may be lower between the atoms, on top of the face, or where a neighbour has filled the site, none of which is sought here, and nor is any barrier.", "known_errors": ["Our check against measurements, mostly quoted ones, had only lone atoms in pure metals, with no halogen and only two on a lattice site. It added the interstitials' zero-point energies. For the deepest H's energy against the enthalpy of solution in the bulk, in 14 cases (H), rev-vdW-DF2 was off by a mean 0.11 eV (24% of their mean size), and by 21% in the changes between them, which met our mark. The first figure is 42% in RPBE, 52% in BEEF-vdW and 23% in r²SCAN+rVV10. For the face's state against the deepest, beside the enthalpy of segregation, in 15 cases (C, S, Si and H), rev-vdW-DF2 was off by a mean 0.29 eV (23% of their mean size), and by 56% in the changes between them, which missed our mark. The first figure is 25% in RPBE, 25% in BEEF-vdW and 30% in r²SCAN+rVV10. Those on a lattice site were off by 0.70 eV (50%) and 0.75 eV (79%), against measurements that we had marked beforehand as weak.", "In random samples, the differences between a case's states and tops moved by a mean 0.01 eV (1% of their mean size) and at most 0.10 eV, in 174 cases, with two more k-points each way in rev-vdW-DF2. Lone atoms' formation energies then moved by a mean 0.01 eV (1% of their mean size) and at most 0.14 eV, in 171 cases. The Bader charges' grid wasn't tested.", "Our DFT code, a second code with its own datasets, differed on the energies between states and tops by a mean 0.02 eV (1% of their mean size) and at most 0.14 eV, in 122 cases, and in r²SCAN+rVV10 by a mean 0.02 eV (1% of their mean size) and at most 0.15 eV, in 122 cases. It didn't repeat the formation energies.", "On lattice sites, a larger slab moved those differences in rev-vdW-DF2 by a mean 0.11 eV (13% of their mean size) and at most 0.53 eV, in 18 cases, and the formation energies by a mean 0.09 eV (5% of their mean size) and at most 0.59 eV, in 20 cases.", "Between the atoms, a larger slab moved those differences in rev-vdW-DF2 by a mean 0.08 eV (4% of their mean size) and at most 0.37 eV, in 9 cases, and the formation energies by a mean 0.05 eV (4% of their mean size) and at most 0.20 eV, in 9 cases.", "With three times the starts, on the same potential, 1 of 119 states and 1 of 15 tops were new or over 0.05 eV lower."], "sites": [{"site_under_the_outermost_atoms_Å": 0.0, "the_guest_lies": "in the site", "formation_energy_eV": {"rev-vdW-DF2": -2.07, "RPBE": -1.97, "BEEF-vdW": -2.02, "r²SCAN+rVV10": -2.28, "range": "0.31 eV, 15% of their mean size", "signs": "agree"}, "energy_over_that_at_4.5_Å_eV": {"rev-vdW-DF2": -0.32, "RPBE": -0.44, "BEEF-vdW": -0.39, "r²SCAN+rVV10": -0.49, "range": "0.17 eV, 41% of their mean size", "signs": "agree"}, "in_rev-vdW-DF2": {"move_off_the_site_Å": 0.1, "height_over_the_clean_face's_outermost_atoms_Å": 0.1, "nearest_neighbours_Å": {"Ti": [2.8, 2.8, 2.8, 2.8, 2.8, 2.8, 2.8, 2.8, 2.81]}, "bader_charge_e": -1.52, "largest_move_of_a_film_atom_Å": 0.13, "it_and_its_neighbours_Å": "Si 0.00 0.00 0.10; Ti -0.51 1.55 -2.18; Ti 1.60 -0.33 -2.18; Ti -1.09 -1.22 -2.18; Ti 0.56 2.74 -0.03; Ti 2.10 -1.85 -0.03; Ti 2.64 0.93 -0.06; Ti -2.66 -0.89 -0.03; Ti -2.13 1.82 -0.07; Ti -0.51 -2.75 -0.07"}}, {"site_under_the_outermost_atoms_Å": 2.2, "the_guest_lies": "in the site", "formation_energy_eV": {"rev-vdW-DF2": -1.55, "RPBE": -1.4, "BEEF-vdW": -1.47, "r²SCAN+rVV10": -1.62, "range": "0.22 eV, 15% of their mean size", "signs": "agree"}, "energy_over_that_at_4.5_Å_eV": {"rev-vdW-DF2": 0.19, "RPBE": 0.14, "BEEF-vdW": 0.16, "r²SCAN+rVV10": 0.17, "range": "0.05 eV, 30% of their mean size", "signs": "agree"}, "in_rev-vdW-DF2": {"move_off_the_site_Å": 0.12, "height_over_the_clean_face's_outermost_atoms_Å": -2.29, "nearest_neighbours_Å": {"Ti": [2.69, 2.69, 2.69, 2.75, 2.75, 2.75, 2.82, 2.82, 2.82, 2.85, 2.85, 2.86]}, "bader_charge_e": -1.73, "largest_move_of_a_film_atom_Å": 0.18, "it_and_its_neighbours_Å": "Si 0.00 0.00 -2.29; Ti 1.02 1.17 -0.09; Ti -1.52 0.30 -0.09; Ti 0.50 -1.47 -0.09; Ti 0.56 -1.51 -4.51; Ti 1.03 1.24 -4.51; Ti -1.59 0.28 -4.51; Ti -2.10 1.87 -2.22; Ti -0.57 -2.76 -2.22; Ti 2.68 0.89 -2.22; Ti 2.16 -1.87 -2.19; Ti -2.70 -0.93 -2.19; Ti 0.54 2.80 -2.19"}}, {"site_under_the_outermost_atoms_Å": 4.5, "the_guest_lies": "in the site", "formation_energy_eV": {"rev-vdW-DF2": -1.75, "RPBE": -1.54, "BEEF-vdW": -1.63, "r²SCAN+rVV10": -1.79, "range": "0.25 eV, 15% of their mean size", "signs": "agree"}, "in_rev-vdW-DF2": {"move_off_the_site_Å": 0.0, "height_over_the_clean_face's_outermost_atoms_Å": -4.53, "nearest_neighbours_Å": {"Ti": [2.76, 2.76, 2.76, 2.77, 2.77, 2.77, 2.82, 2.82, 2.82, 2.89, 2.89, 2.89]}, "bader_charge_e": -1.77, "largest_move_of_a_film_atom_Å": 0.24, "it_and_its_neighbours_Å": "Si 0.00 0.00 -4.53; Ti -1.17 -1.07 -2.27; Ti -0.34 1.55 -2.26; Ti 1.51 -0.48 -2.26; Ti 1.58 -0.27 -6.79; Ti -1.03 -1.23 -6.79; Ti -0.56 1.50 -6.79; Ti 2.65 0.98 -4.54; Ti -0.48 -2.78 -4.54; Ti -2.17 1.80 -4.54; Ti 2.18 -1.90 -4.60; Ti -2.73 -0.94 -4.60; Ti 0.55 2.84 -4.60"}}], "doubts": ["Some of these results are doubtful; see the notes after them."], "notes_on_the_results": {"doubts": ["The clean slab is 0.02 eV lower with spin in rev-vdW-DF2, with a moment of 5.1 μB. Every method's energy includes that gain, and the structure wasn't relaxed with it."]}, "run_times": ["rev-vdW-DF2 single points on a crystal at several volumes in VASP, 2 runs (2 atoms): 395 to 539 s each on 16 vCPUs (AMD EPYC).", "RPBE single points on a crystal at several volumes in VASP, 2 runs (2 atoms): 23 to 63 s each on 16 vCPUs (AMD EPYC).", "BEEF-vdW single points on a crystal at several volumes in VASP, 2 runs (2 atoms): 395 to 542 s each on 16 vCPUs (AMD EPYC).", "r²SCAN+rVV10 single points on a crystal at several volumes in VASP, 2 runs (2 atoms): 160 to 367 s each on 16 vCPUs (AMD EPYC).", "a search with the learned potential PET-MAD, 4 runs (42 atoms): 29 to 38 s each on 16 vCPUs (AMD EPYC, Intel Xeon).", "rev-vdW-DF2 relaxation of a slab in VASP, with the learned potential PET-MAD choosing the steps, 5 runs (42 atoms): 1,320 to 2,240 s each on 16 vCPUs (AMD EPYC, Intel Xeon).", "rev-vdW-DF2 single point on a slab in VASP, with Bader's charges by critic2, 4 runs (42 atoms): 1,403 to 3,262 s each on 16 vCPUs (AMD EPYC, Intel Xeon).", "RPBE, BEEF-vdW and r²SCAN+rVV10 single points on a slab in VASP, 4 runs (42 atoms): 3,792 to 7,223 s each on 16 vCPUs (AMD EPYC).", "rev-vdW-DF2 test for spin in VASP, 4 runs (42 atoms): 8,195 to 12,437 s each on 16 vCPUs (AMD EPYC)."]}